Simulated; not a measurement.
{"formula": "Y8CoAu2", "space_group": "C2/m", "property": "magnetic ground state among collinear orders", "method": {"name": "r²SCAN", "program": "dft", "known_error": "On metals of V to Ni other than oxides and halides in our tests, it told rightly whether a magnet has a net moment or is an antiferromagnet in 82 of 96, made strong magnets' net moments 14% too large on average, and gave moments to 13 of 22 that have no magnetic order. Its competing phases and elements may have used any of our builds. Put on one zero, their energies agreed within 0.13 meV per atom in nine of ten, but about one magnetic run in fifty ended in another state."}, "notes": ["The moments are spins alone, and a site's is that within a sphere whose radius is about 0.4 of its atom's shortest bond.", "A label such as Y1 counts that element's sites, in the structure's order.", "The values with spin–orbit coupling rest on a further run, with no atom moved and the spins started along c. All the others leave it out.", "r²SCAN puts the magnetic metals Cr, Fe and Co too low in energy beside many of their compounds, so one that has been made can seem unstable, most of all where that element is among its competing phases.", "Plain r²SCAN's moments in the antiferromagnetic metals that we tested were about right where the measured ones are large, but 1 to 2 μB too high where those are about 2 μB or less. Plain r²SCAN also gives moments, small or large, to many metals that have no magnetic order."], "caution": "Some of these results are doubtful; see the notes after them.", "values": {"magnetic_order": "antiferromagnetic", "kind_of_order_is_decided_in_this_method": false, "net_moment_μB_per_formula_unit": 0.0, "site_moments_μB": {"Y1": [0.05, -0.05], "Y2": [0.07, -0.07], "Y3": [0.03, -0.03], "Co": [1.55, -1.55]}, "with_spin_orbit": {"sizes_of_spin_moments_μB": {"Co": 1.54}}, "without_it_on_the_same_k_points": {"sizes_of_spin_moments_μB": {"Co": 1.55}}, "list_of_orders": [{"order": "parallel spins", "energy_meV_per_magnetic_atom": 0}, {"order": "the ground state's order (spins opposed in none of the Co–Co pairs at 5.14 Å, none at 6.80 Å and all at 9.15 Å)", "energy_meV_per_magnetic_atom": 3.0}, {"order": "spins opposed in none of the Co–Co pairs at 5.14 Å, none at 6.80 Å and half at 9.15 Å", "energy_meV_per_magnetic_atom": 5.7}, {"order": "spins opposed in all of the Co–Co pairs at 5.14 Å, none at 6.80 Å and half at 9.15 Å", "energy_meV_per_magnetic_atom": 48}]}, "structure": {"cell": {"a": 17.503, "b": 5.155, "c": 6.79, "beta": 106.5}, "sites": [["Y", "4i", 0.09, 0, 0.4396], ["Y", "4i", 0.1617, 0, 0.9671], ["Y", "4i", 0.2997, 0, 0.6886], ["Y", "4i", 0.47, 0, 0.2101], ["Co", "2a", 0, 0, 0], ["Au", "4i", 0.3129, 0, 0.2798]], "relaxed_in": "r²SCAN", "starting_structure": "a guess, made by putting other elements into a known structure and scaling its cell"}, "ground_state": {"method": "r²SCAN", "program": "dft", "energy_above_hull_meV_per_atom": 41}, "notes_on_the_results": {"notes": ["By their coarse meshes of k-points, the list's energies can be several meV off.", "The magnetic order is undecided, since the lowest states are too close to rank with confidence. One of them has a net moment of 1.2 μB per formula unit, and the values are for another. Spins are parallel out to 8.53 Å, and opposed in all of the Co–Co pairs at 9.12 Å and in all at 9.78 Å. The spins form alternating (100) layers, 8.4 Å apart.", "This is the lowest state found from eight collinear starts. The list's distances and energies, per Co, are from rougher runs with fewer k-points, on the structure relaxed from parallel spins. With the two compared states relaxed and with the full k-points, this state lies 1.5 meV per Co below parallel spins. The list leaves out further states, from +51 up."]}}